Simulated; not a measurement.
{"formula": "Na2B8O13", "space_group": "P2_1/c", "property": "relaxed structure and ground state", "method": {"name": "rVV10", "program": "VASP 6.6.1", "in_general": "The crystal is relaxed with density functional theory in VASP, a plane-wave PAW code, using rVV10, a nonlocal van der Waals functional, with spin. DFT starts from a learned potential's guess (PET-MAD or PET-OMat) where that lies near the starting structure, and from the starting structure too where the guess goes far. A few collinear magnetic orders are tried wherever a moment survives, and the relaxation keeps the starting symmetry unless such an order lowers it. All this is at 0 K, for perfectly ordered crystals, without zero-point energy, spin–orbit coupling or a Hubbard U. VASP gives the energies, forces and stresses, and our own optimiser moves the atoms and the cell, with the stress corrected for the finite cutoff."}, "structure": {"cell": {"a": 8.372, "b": 17.83, "c": 6.519, "beta": 98.09}, "sites": [["Na", "4e", 0.0162, 0.1351, 0.3995], ["Na", "4e", 0.4361, 0.5998, 0.4599], ["B", "4e", 0.0355, 0.6722, 0.5212], ["B", "4e", 0.178, 0.082, 0.9213], ["B", "4e", 0.1945, 0.0121, 0.5777], ["B", "4e", 0.2178, 0.2188, 0.9046], ["B", "4e", 0.2615, 0.5046, 0.7297], ["B", "4e", 0.2712, 0.7455, 0.9631], ["B", "4e", 0.3223, 0.607, 0.988], ["B", "4e", 0.4598, 0.1998, 0.4378], ["O", "4e", 0.0273, 0.1026, 0.0076], ["O", "4e", 0.0519, 0.2307, 0.9052], ["O", "4e", 0.1318, 0.0619, 0.7024], ["O", "4e", 0.1823, 0.6884, 0.4546], ["O", "4e", 0.185, 0.0353, 0.371], ["O", "4e", 0.2105, 0.6752, 0.9553], ["O", "4e", 0.2534, 0.5576, 0.135], ["O", "4e", 0.2735, 0.023, 0.0369], ["O", "4e", 0.286, 0.1504, 0.9226], ["O", "4e", 0.2976, 0.2141, 0.3848], ["O", "4e", 0.3354, 0.5719, 0.7872], ["O", "4e", 0.4376, 0.7419, 0.4818], ["O", "4e", 0.4833, 0.6302, 0.0901]], "relaxed_in": "rVV10", "starting_structure": "a measured one from the Crystallography Open Database", "before_relaxation": {"space_group": "P2_1/c", "cell": {"a": 8.429, "b": 17.796, "c": 6.542, "beta": 96.49}, "sites": [["Na", "4e", 0.0367, 0.1374, 0.4181], ["Na", "4e", 0.4234, 0.5994, 0.459], ["B", "4e", 0.0231, 0.6733, 0.5148], ["B", "4e", 0.1859, 0.0818, 0.9384], ["B", "4e", 0.199, 0.0115, 0.5938], ["B", "4e", 0.2327, 0.216, 0.9183], ["B", "4e", 0.2561, 0.5058, 0.7429], ["B", "4e", 0.2626, 0.7448, 0.9731], ["B", "4e", 0.3181, 0.6079, 0.9918], ["B", "4e", 0.4724, 0.2023, 0.4463], ["O", "4e", 0.0363, 0.1046, 0.0232], ["O", "4e", 0.0693, 0.2287, 0.9068], ["O", "4e", 0.1474, 0.0622, 0.7236], ["O", "4e", 0.171, 0.691, 0.4608], ["O", "4e", 0.1824, 0.0334, 0.3888], ["O", "4e", 0.2062, 0.6745, 0.969], ["O", "4e", 0.2563, 0.5578, 0.1435], ["O", "4e", 0.2702, 0.0218, 0.0526], ["O", "4e", 0.2964, 0.148, 0.9417], ["O", "4e", 0.3143, 0.2179, 0.403], ["O", "4e", 0.3257, 0.573, 0.7921], ["O", "4e", 0.4237, 0.7405, 0.4891], ["O", "4e", 0.4761, 0.6324, 0.0766]]}}, "values": {"volume_Å3_per_atom": 10.47, "density_g_per_cm3": 2.35, "formation_energy_eV_per_atom": -2.505, "band_gap_eV": 5.24, "least_direct_gap_eV": 5.24, "magnetic_order": "none"}, "measured": ["The calculation began from the structure of COD 8103738 (Zeitschrift fuer Kristallographie (149,1979-) 217 444 2002)."], "notes_on_the_results": {"notes": ["Relaxed Na₂B₈O₁₃: space group P2_1/c, 92 atoms in the primitive cell, 10.47 Å³ per atom, 2.35 g/cm³", "Neighbours: Na1 has 8 O at 2.29 to 2.81 Å. Na2 has 8 O at 2.45 to 2.79 Å. B1, B3, B4, B5, B6 and B8 have 3 O at 1.34 to 1.41 Å. B2 and B7 have 4 O at 1.47 to 1.53 Å. O1, O2, O3, O11, O12 and O13 have 2 B at 1.35 to 1.50 Å (117 to 132° apart) and 1 Na at 2.41 to 2.63 Å. O4, O7 and O8 have 2 B at 1.37 to 1.48 Å (122 to 131° apart) and 2 Na at 2.55 to 2.81 Å. O5 has 2 B at 1.39 and 1.40 Å (121° apart) and 1 Na at 2.29 Å. O6 and O9 have 2 B (1 at 1.34 to 1.35 and 1 at 1.52 to 1.53 Å) (119 to 121° apart) and 1 Na at 2.35 to 2.51 Å. O10 has 2 B at 1.38 and 1.39 Å (127° apart) and 1 Na at 2.76 Å. The shortest Na–B distance is 2.80 Å and Na–Na 3.73 Å.", "Formation energy: −2.505 eV per atom, from bcc Na (space group Im-3m), α-rhombohedral B (space group R-3m) and O₂ molecules.", "Magnetism: no moments survive from a start with parallel spins.", "Band gap (rVV10): 5.24 eV, direct, at Γ."]}, "run_times": {"this_calculation": ["The learned potential PET-MAD, first guess at the structure, which DFT may not use (92 atoms): 47 s on 4 vCPUs (AMD EPYC).", "VASP, rVV10 single point, 2 runs (92 atoms): 8.4 min (6 k-points, spin-polarised, light settings) and 14 min (20 k-points) on 32 vCPUs (AMD EPYC).", "The learned potential PET-OMat, finite-difference Hessian to precondition DFT's relaxation (92 atoms): 56 s on 4 vCPUs (AMD EPYC).", "VASP, rVV10 relaxation (92 atoms, 6 k-points, 7 steps): 34 min on 32 vCPUs (AMD EPYC).", "VASP, rVV10 single point with band energies (92 atoms, 12 k-points, bands at 47 k-points): 37 min on 32 vCPUs (AMD EPYC).", "Together these used 50 vCPU-hours."]}}